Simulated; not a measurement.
{"formula": "Dy4B6O15", "space_group": "C2/c", "property": "refractive index and optical absorption", "method": {"name": "r²SCAN by independent particles, moved to HSE06's gap, without excitons, local fields, phonons or spin–orbit coupling", "program": "our DFT code", "known_error": "We have no test with 4f electrons held in the core, and in our tests on 54 other crystals with direct gaps over 1.2 eV, it missed the refractive index measured below the gap by 3% on average."}, "notes": ["The 4f electrons of Dy are held in the core, so every transition from or to them is missing, and the real crystal can absorb light below these onsets.", "The onsets share the error of HSE06's gap. In our tests on 19 crystals other than halides to which it gave over 6 eV, HSE06 missed the measured gap, mostly an edge of absorption, by 0.65 eV on average, and was usually too narrow.", "The remaining notes are on the crystal's structure and ground state.", "The measured crystal that matches it was made under high pressure, and may be only metastable at normal pressure.", "Dy is calculated as trivalent, with its 4f electrons held in the core, so their moment and levels are left out. Its PAW file is pslibrary's, regenerated with an added f projector that was set by agreement with VASP.", "The gap in r²SCAN is usually too narrow, but the 4f levels that are left out, above all Pr's and Tb's, can really lie inside a wide gap, and make the real one narrower still."], "values": {"refractive_index_at_long_wavelengths": 1.82, "electronic_permittivity": 3.3, "refractive_index_at_589_nm": 1.83, "refractive_index_at_589_nm_by_polarisation": {"along b": 1.82, "at 17° from c": 1.84, "at 23° from a": 1.84}, "birefringence_at_long_wavelengths": 0.023, "birefringence_at_589_nm": 0.024, "abbe_number": 72, "onset_of_direct_absorption_at_1_per_μm_eV": 7.54, "onset_above_band_gap_eV": 0.33, "onset_of_direct_absorption_at_10_per_μm_eV": 8.09, "direct_absorption_at_589_nm_per_μm": 0, "efficiency_of_an_ideal_solar_cell_0.5_μm_thick_by_direct_absorption_percent": 0.0}, "structure": {"cell": {"a": 11.663, "b": 4.363, "c": 18.766, "beta": 96.63}, "sites": [["Dy", "8f", 0.1335, 0.203, 0.0991], ["Dy", "8f", 0.137, 0.2127, 0.3039], ["B", "8f", 0.0676, 0.2712, 0.6945], ["B", "8f", 0.0968, 0.2948, 0.9126], ["B", "8f", 0.1693, 0.1906, 0.4745], ["O", "4e", 0, 0.8678, 0.25], ["O", "8f", 0.0139, 0.1757, 0.6213], ["O", "8f", 0.0647, 0.4025, 0.197], ["O", "8f", 0.0846, 0.3729, 0.4302], ["O", "8f", 0.1282, 0.121, 0.9788], ["O", "8f", 0.1809, 0.1319, 0.7037], ["O", "8f", 0.1797, 0.2623, 0.8611], ["O", "8f", 0.2095, 0.2957, 0.5496]], "relaxed_in": "r²SCAN", "starting_structure": "a measured one from the Crystallography Open Database"}, "ground_state": {"method": "r²SCAN", "program": "our DFT code", "energy_above_hull_meV_per_atom": 30, "magnetic_order_without_4f_moments": "none"}, "notes_on_the_results": {"notes": ["Every transition is moved up by 1.15 eV, which makes the least direct gap 7.34 eV, as in HSE06. The band gap in HSE06 is 7.21 eV, and without phonons nothing is absorbed between the two.", "The transition across r²SCAN's least direct gap, at Γ, is forbidden or nearly so: its Kane energy 2|p|²/m is under 0.01 eV. The first transition at that point whose mean Kane energy is 1 eV or more lies 0.96 eV higher.", "Some polarisation reaches 1 per μm at 7.50 eV, and at 7.59 eV all of them do, a spread of 0.09 eV. The first polarisation lies at 23° from a and the last at 19° from c, 79° apart.", "Up to 14 eV, the mean ε₂, smoothed by 0.1 eV, has a peak of 4.4 at 10.2 eV."]}, "run_times": {"this_property": ["Our DFT code, HSE06 single point with band energies (50 atoms, 15 k-points, bands at 6 k-points): 7.5 min on 16 vCPUs (AMD EPYC).", "Our DFT code, r²SCAN single point with independent-particle optics (50 atoms, 40 k-points, 20-point k-mesh for the optics, 317 bands, k·p interpolation between the k-points): 57 s on 16 vCPUs (AMD EPYC).", "Our DFT code, r²SCAN single point with independent-particle optics (50 atoms, 40 k-points, 1 k-point for the optics, 126 empty bands): 26 s on 16 vCPUs (AMD EPYC).", "Together these used 2.4 vCPU-hours."]}}